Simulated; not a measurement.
{"step": "Ir(Cp)* + O* → Ir* + cyclo[CH(O)CHCHCHCH]*", "abbreviations": {"Cp": "cyclopentadienyl, C5H5"}, "face": "Ir(100)", "about": "Part of a network of reactions for the thermal atomic layer deposition of Ir on itself. The slab was cut from the crystal at rev-vdW-DF2's lattice (a = 3.859 Å), and is 7.7 Å thick, with its lowest 60% of atoms held. In rev-vdW-DF2 its surface energy is 22% above that of the lowest face that was tried, (111). In rev-vdW-DF2's tests of this slab with Cl, CO and an adatom, a finer k-mesh than the energies' moved an energy of adsorption by up to 0.009 eV (0.5%), a wider cell (where the site was the same) by 0.02 eV (0.9%), and more held layers by 0.06 eV (3.3%), where the percentages are of those energies' mean size. This face is as it was cut. A real clean Ir(100) takes on a denser, nearly hexagonal top layer, which many adsorbates undo, and which wasn't calculated.", "method": "Plane-wave PAW DFT in our DFT code. rev-vdW-DF2 made the structures and vibrations, from starts that learned potentials proposed, and r²SCAN+rVV10, optB88-vdW and RPBE are single points on those structures. optB88-vdW is close kin to rev-vdW-DF2, so their agreement shows little, and RPBE has no dispersion, so it binds large fragments too weakly. A star marks what is adsorbed. Each fragment is alone in its cell on a clean face, where a film that grows is crowded and rough. Energies are electronic, with no zero-point energy unless they say so. The slab is Ir80, with its lowest 48 atoms held, in a cell of 1.19 nm² by 25 Å, with a dipole correction. Its k-mesh is 2×2 shifted for structures and 3×3 shifted for energies, which are extrapolated from a Gaussian smearing of 0.2 eV. Each energy had a search for lower electronic states. rev-vdW-DF2's also tested for a magnet, and the other methods have spin only where it found one. Wavenumbers are with the slab held still, so by the reduced mass the stretch of a bond to one of its atoms is too low, by up to about half where that atom is much the lighter. Reactants and products are each at their lowest found, and apart, from runs that aren't among those timed here. Atoms count as bonded within 1.22 times the sum of their covalent radii plus 0.1 Å, and hollows of different stacking aren't told apart.", "search": "The learned potential PET-MAD began 32 scans, and refined the lowest. Another learned potential climbed from 32 copies of the lowest tops. DFT tried 1 of the lowest paths, and a lower one may exist. Moves between sites and conformers are taken to be faster than the step. One calculator jumped between all these structures, which is the likely cause of any warning on its trajectory's energy.", "known_errors": ["Against 15 barriers of small molecules on Ru, Rh, Ir and NiAl, derived from measurements (three are those of functionals that match molecular beams, one of them RPBE), the mean absolute error was 0.41 eV (46% of the mean size) in rev-vdW-DF2, 0.50 (55%) in r²SCAN+rVV10, 0.35 (39%) in optB88-vdW and 0.16 (18%) in RPBE. On average rev-vdW-DF2 put the 7 from the gas 0.56 eV (77%) too low, the 5 splittings on the surface 0.29 eV (31%) too low and the 3 recombinations 0.28 eV (22%) too high. In rev-vdW-DF2, 29 differences between them of over 0.2 eV (0.87 on average) were 58% off, and 86% had the right sign. So rev-vdW-DF2 missed our pass mark (0.2 eV and 25%, with differences under 50% off and 85% right in sign). RPBE met it. Trends between faces are barely tested. No measured case had a halogen, a precursor or a large ligand, or was on Mo or a silicide.", "In all 26 whole reactions that were checked against tabulated enthalpies (of metal halides, carbonyls and RuO₄), all four methods put the way from the gaseous precursor to the film too far uphill, by a mean 1.6 to 1.9 eV a molecule (47% to 57% of the mean size). Their spread doesn't show this error, and how it's shared among the steps is unknown.", "A random 162 steps were searched again on PET-MAD alone, about three times as hard and from another seed. In rev-vdW-DF2 its top was over 0.1 eV lower (about 14% of a typical barrier) in 24, and that much higher in 11. Only 10 of the lower ones were converged saddles that lead to the products, and those were at most 0.5 eV lower.", "As a test of the program alone, VASP made r²SCAN+rVV10 single points on the same structures for 1099 steps of smaller fragments without spin. Its barriers differed from our DFT code's by a mean 0.004 eV (0.6% of their mean size), and by at most 0.03."], "outcome": "The top is a saddle that was converged on DFT's forces, with a negative curvature along its mode. DFT relaxations from its two sides gave the structures before and after it. Those could stop at 0.05 eV/Å, so either may be a shelf and no true minimum. It's the highest point of a path of several stages, not all of which DFT followed. The saddle's mode hardly changes the reacting Ir–C or C–O distance, so it's mainly another motion, such as a turn, a slide or an approach to the slab.", "top_above_the_reactants_eV": {"rev-vdW-DF2": 1.89, "r²SCAN+rVV10": 1.98, "optB88-vdW": 1.83, "RPBE": 2.29, "range": "0.46 eV, 23% of their mean size (0.15 eV without RPBE)"}, "reaction_energy_eV": {"rev-vdW-DF2": 0.61, "r²SCAN+rVV10": 0.61, "optB88-vdW": 0.64, "RPBE": 1.25, "range": "0.64 eV, 82% of their mean size (0.03 eV without RPBE)", "signs": "agree"}, "rates": {"about": "By transition-state theory, at kT/h over the highest in free energy of the top and the two sides, with no tunnelling, diffusion or count of equivalent paths. Where two fragments meet, a constant is per site, and is to be multiplied by both coverages. The adsorbate's atoms vibrate harmonically on a rigid slab, with imaginary modes and those under 50 cm⁻¹ raised to that, which understates the entropy of what is loosely bound.", "°C": [200, 300, 400], "forward": {"rev-vdW-DF2_zero_point_change_to_the_top_eV": -0.02, "rev-vdW-DF2_prefactor_over_the_top_at_300_°C_per_s": "2.9e+11", "log10_rate_constant_per_s": {"rev-vdW-DF2": [-8.4, -5.0, -2.5], "r²SCAN+rVV10": [-9.4, -5.8, -3.2], "optB88-vdW": [-7.8, -4.4, -2.1], "RPBE": [-12.7, -8.5, -5.6], "range": [4.9, 4.1, 3.5], "range_without_RPBE": [1.6, 1.4, 1.1]}}, "backward": {"rev-vdW-DF2_zero_point_change_to_the_top_eV": -0.04, "rev-vdW-DF2_prefactor_over_the_top_at_300_°C_per_s": "1.4e+13", "log10_rate_constant_per_s": {"rev-vdW-DF2": [-0.1, 2.2, 3.9], "r²SCAN+rVV10": [-1.1, 1.5, 3.2], "optB88-vdW": [0.8, 3.0, 4.6], "RPBE": [2.4, 4.3, 5.7], "range": [3.5, 2.8, 2.5], "range_without_RPBE": [1.9, 1.5, 1.4]}}}, "in_rev-vdW-DF2": {"apart": {"Ir(Cp)*": "Ir to 4 Ir", "O*": "O to 2 Ir", "Ir*": "Ir to 4 Ir", "cyclo[CH(O)CHCHCHCH]*": "O to 2 Ir; C to 1 Ir (×4)"}, "along_the_path": {"before": {"eV_against_the_top_on_the_structures_mesh": -0.58, "parting_Ir1–C6_Å": 2.25, "forming_C8–O12_Å": 1.44, "bonded": "Ir to 4 Ir; O to 2 Ir"}, "top": {"eV_against_the_top_on_the_structures_mesh": 0.0, "parting_Ir1–C6_Å": 2.15, "forming_C8–O12_Å": 1.43, "bonded": "Ir to 4 Ir; O to 2 Ir"}, "after": {"eV_against_the_top_on_the_structures_mesh": -0.36, "parting_Ir1–C6_Å": 2.15, "forming_C8–O12_Å": 1.46, "bonded": "Ir to 4 Ir; C to 1 Ir (×2); O to 2 Ir"}}, "at_the_top": {"bonds_to_the_slab_Å": {"Ir1–Ir(s)": [2.51, 2.56, 2.59, 2.74], "O12–Ir(s)": [2.05, 2.08]}, "own_bonds_Å": {"Ir1–C4": 2.19, "C2–C4": 1.46, "Ir1–C6": 2.15, "C4–C6": 1.44, "C6–C8": 1.54, "C2–C10": 1.37, "C8–C10": 1.53, "C8–O12": 1.43}, "bader_charge_e": -0.39, "bader_charges_e": {"Ir1": 0.11, "C2": -0.01, "C4": -0.11, "C6": -0.12, "C8": 0.49, "C10": -0.09, "O12": -0.96}, "work_function_eV": {"clean": 5.81, "with_it": 4.74}, "d_band_centre_of_the_bonded_atoms_when_clean_eV": -2.02, "largest_move_of_a_slab_atom_Å": 0.17, "wavenumbers_cm-1": "62i 87 96 104 141 152 202 264 344 400 408 550 636 642 726 762 790 831 866 882 929 948 993 1032 1058 1195 1225 1234 1310 1329 1463 2930 3050 3058 3072 3110", "structure_Å": "Ir1 0.00 0.00 1.77; C2 0.34 -2.70 3.13; H3 -0.45 -3.45 3.19; C4 0.17 -1.30 3.52; H5 -0.59 -0.99 4.25; C6 1.41 -0.62 3.28; H7 1.76 0.25 3.84; C8 2.43 -1.65 2.79; H9 3.31 -1.74 3.46; C10 1.62 -2.94 2.71; H11 2.08 -3.93 2.59; O12 2.92 -1.21 1.52; Ir(s) -1.28 -1.30 0.05; Ir(s) -1.22 1.49 0.09; Ir(s) 1.47 -1.25 0.04; Ir(s) 1.51 1.49 0.04; Ir(s) 4.38 -1.29 0.08"}}, "run_times": ["a search for a fragment's poses with the learned potential PET-MAD (91 atoms): 735 s on 16 vCPUs (Intel Xeon).", "a search for a step's saddles with the learned potential PET-MAD (92 atoms): 2,279 s on 16 vCPUs (AMD EPYC).", "rev-vdW-DF2 search for a saddle and its ends in our DFT code, with the learned potential PET-MAD choosing the steps (92 atoms): 1,629 s on 16 vCPUs (AMD EPYC).", "rev-vdW-DF2 relaxation of a slab in our DFT code (80 atoms): 58 s on 16 vCPUs (Intel Xeon).", "rev-vdW-DF2 single point on a slab in our DFT code, with a search for lower electronic states, 3 runs (80 to 92 atoms): 29 to 641 s each on 16 vCPUs (AMD EPYC).", "r²SCAN+rVV10 single point on a slab in our DFT code, with a search for lower electronic states, 2 runs (80 to 92 atoms): 193 to 314 s each on 16 vCPUs (AMD EPYC).", "optB88-vdW single point on a slab in our DFT code, with a search for lower electronic states, 2 runs (80 to 92 atoms): 49 to 104 s each on 16 vCPUs (AMD EPYC).", "RPBE single point on a slab in our DFT code, with a search for lower electronic states, 2 runs (80 to 92 atoms): 56 to 130 s each on 16 vCPUs (AMD EPYC, Intel Xeon).", "searches for saddles and their ends with a learned potential, and not DFT (92 atoms): 18 s on one shared H100.", "rev-vdW-DF2 force constants of an adsorbate by finite differences in our DFT code, 2 runs (92 atoms): 1,339 to 1,896 s each on 16 vCPUs (Intel Xeon)."]}